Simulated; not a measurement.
{"formula": "BiScV2O8", "space_group": "P-3m1", "property": "phonon spectrum", "method": {"name": "harmonic phonons by finite displacements in r²SCAN", "program": "Our DFT code for the forces and phonopy 4.13 for the interpolation, with our own scripts for the force constants and sums", "known_error": "In our tests of r²SCAN, 11 of 136 crystals with a measured structure had an imaginary mode, and in 7 crystals whose lowest mode was at 20i to 73i cm⁻¹, VASP's lay within 9 cm⁻¹ of it."}, "notes": ["The force constants are from frozen waves at 4 distinct wavevectors, on a superlattice that is at least 11 Å across.", "The LO–TO splitting is from Born charges and ε∞ found by perturbation theory in our DFT code with r²SCAN.", "The optical frequencies at Γ are without the shift of the longitudinal modes.", "The zone's boundary is listed only where a wave doubles the cell.", "The dispersion's lines are in the reciprocal axes of the conventional cell, and run from Γ up to the wave that doubles the primitive cell. A point with * is interpolated, which is least sure for the lowest branches, and can make a real mode imaginary. At ζ = 0 the longitudinal modes have their shift for that direction. A mode with * that lies below the lowest calculated one may be the interpolation's own error.", "A negative frequency is an imaginary one.", "The vibrations are calculated without spin–orbit coupling, which can shift them with such heavy atoms.", "The remaining notes are on the crystal's structure and ground state.", "With spin–orbit coupling a gap in r²SCAN is usually too narrow, so it needn't be nearer the real one than the gap without."], "caution": "Some of these results are doubtful; see the notes after them.", "values": {"has_imaginary_modes": true, "most_imaginary_frequency_cm-1": -80, "most_imaginary_at": "L", "highest_frequency_cm-1": 1001, "optical_frequencies_at_gamma_cm-1": [-64, -64, 37, 108, 108, 120, 130, 154, 154, 181, 181, 210, 247, 247, 308, 308, 322, 352, 352, 364, 386, 386, 408, 408, 433, 704, 704, 734, 734, 837, 906, 979, 984], "highest_longitudinal_frequency_at_gamma_cm-1": 1001, "frequencies_at_zone_boundary_cm-1": {"L": [-80, 20, 47, 73, 83, 101, 129, 132, 148, 158, 170, 218, 227, 231, 238, 248, 257, 260, 305, 308, 315, 332, 356, 380, 387, 400, 407, 433, 719, 723, 816, 833, 835, 896, 981, 986], "M": [-80, -71, -21, 52, 60, 101, 117, 133, 156, 159, 172, 183, 212, 230, 243, 255, 266, 283, 292, 293, 315, 328, 378, 383, 394, 402, 410, 446, 708, 734, 761, 840, 856, 947, 978, 979], "A": [-80, -80, 78, 78, 83, 83, 114, 123, 135, 142, 142, 151, 186, 186, 195, 259, 259, 329, 329, 331, 331, 341, 379, 380, 380, 412, 412, 501, 717, 717, 723, 723, 890, 896, 981, 1001]}, "dispersion_cm-1": {"(ζ, 0, 0)": {"ζ = 0": [-64, -64, 0, 0, 0, 37, 108, 120, 125, 130, 154, 154, 181, 181, 210, 247, 308, 308, 322, 334, 352, 352, 364, 386, 387, 408, 408, 433, 704, 734, 734, 837, 906, 914, 979, 984], "ζ = 1/4*": [-66, -54, -30, 41, 44, 85, 103, 138, 149, 150, 161, 171, 190, 197, 200, 251, 294, 297, 303, 320, 333, 346, 370, 385, 389, 404, 409, 441, 707, 734, 748, 837, 875, 939, 978, 981], "ζ = 1/2": [-80, -71, -21, 52, 60, 101, 117, 133, 156, 159, 172, 183, 212, 230, 243, 255, 266, 283, 292, 293, 315, 328, 378, 383, 394, 402, 410, 446, 708, 734, 761, 840, 856, 947, 978, 979]}, "(ζ, ζ, 0)": {"ζ = 0": [-64, -64, 0, 0, 0, 37, 108, 120, 125, 130, 154, 154, 181, 181, 210, 247, 308, 308, 322, 334, 352, 352, 364, 386, 387, 408, 408, 433, 704, 734, 734, 837, 906, 914, 979, 984], "ζ = 1/3*": [-82, -54, -54, 63, 95, 95, 154, 156, 156, 166, 170, 170, 208, 218, 218, 262, 262, 274, 302, 312, 312, 355, 356, 356, 396, 407, 407, 450, 724, 724, 764, 846, 846, 943, 978, 978], "ζ = 1/2": [-80, -71, -21, 52, 60, 101, 117, 133, 156, 159, 172, 183, 212, 230, 243, 255, 266, 283, 292, 293, 315, 328, 378, 383, 394, 402, 410, 446, 708, 734, 761, 840, 856, 947, 978, 979]}, "(0, 0, ζ)": {"ζ = 0": [-64, -64, 0, 0, 0, 108, 108, 120, 130, 154, 154, 169, 181, 181, 210, 247, 247, 308, 308, 329, 352, 352, 386, 386, 408, 408, 433, 469, 704, 704, 734, 734, 883, 906, 979, 1001], "ζ = 1/4*": [-69, -69, 42, 42, 76, 95, 95, 116, 133, 159, 159, 166, 178, 178, 203, 254, 254, 313, 313, 333, 346, 346, 383, 383, 404, 410, 410, 489, 708, 708, 730, 730, 885, 902, 980, 1001], "ζ = 1/2": [-80, -80, 78, 78, 83, 83, 114, 123, 135, 142, 142, 151, 186, 186, 195, 259, 259, 329, 329, 331, 331, 341, 379, 380, 380, 412, 412, 501, 717, 717, 723, 723, 890, 896, 981, 1001]}}, "density_of_states": {"bin_width_cm-1": 100, "percent_of_modes": [9, 20, 15, 19, 8, 0, 0, 8, 6, 8, 0], "percent_imaginary": 6.4}, "mean_frequency_cm-1": null, "zero_point_energy_meV_per_atom": null, "vibrational_entropy_J_per_K_mol_atoms": null, "isochoric_heat_capacity_J_per_K_mol_atoms": null}, "structure": {"cell": {"a": 5.624, "c": 6.443}, "sites": [["Bi", "1a", 0, 0, 0], ["Sc", "1b", 0, 0, 0.5], ["V", "2d", "1/3", "2/3", 0.2072], ["O", "2d", "1/3", "2/3", 0.9558], ["O", "6i", 0.1615, 0.8385, 0.2845]], "relaxed_in": "r²SCAN", "starting_structure": "a calculated one from the Alexandria database"}, "ground_state": {"method": "r²SCAN", "program": "our DFT code", "energy_above_hull_meV_per_atom": 84, "magnetic_order": "none"}, "notes_on_the_results": {"notes": ["There are imaginary modes at 4 of the 4 wavevectors that were calculated. The lowest calculated mode is 80i cm⁻¹ at L. It has 65% of its kinetic energy on O and 35% on Bi. O moves furthest. So the crystal would distort at 0 K, unless zero-point motion prevents it. Heat can make such a structure stable, which harmonic phonons can't show.", "The sums over the modes don't count as values, since they need every mode to be real. With every imaginary mode, which is 6.4% of all, taken as a real one of the same size, the sums over the zone give a mean frequency of 366 cm⁻¹, a zero-point energy of 68.1 meV per atom, and at 298 K an entropy of 23.2 and a heat capacity of 18.8 J/(K·mol of atoms). The lowest gap in the spectrum runs from 501 to 704 cm⁻¹.", "The remaining notes are on the crystal's structure and ground state.", "Without spin–orbit coupling, a wide gap in r²SCAN of an oxide of Bi is typically within about 10% of the measured edge of absorption."]}, "run_times": {"this_property": ["Our DFT code, r²SCAN single point, 13 runs (12 atoms, 144 k-points): 18 to 50 s each on 4 vCPUs (Intel Xeon), summing to 9.1 min.", "Our DFT code, r²SCAN single point, 29 runs (24 atoms, 72 k-points): 17 to 29 s each on 16 vCPUs, summing to 10 min.", "Our DFT code, r²SCAN DFPT permittivity and Born charges with their ground state (12 atoms, 4×4×4 k-mesh, further k-points of its own for the field's response): 15 s on 16 vCPUs (AMD EPYC).", "phonopy, phonon spectrum and thermal properties from given force constants (12 atoms): 8 s on 4 vCPUs (Intel Xeon).", "phonopy, phonon density of states from given force constants (12 atoms): 4 s on 4 vCPUs (Intel Xeon).", "phonopy, phonon dispersion from given force constants (12 atoms): 1 s on 4 vCPUs (Intel Xeon).", "Together these used 3.4 vCPU-hours."]}}